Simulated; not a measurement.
{"formula": "YRuB2", "space_group": "Pnma", "property": "surface energy and work function", "of": {"face": "(1 0 1)", "termination": "YRu, with Y at 0.13 Å beneath it as cut"}, "method": {"name": "r²SCAN on a slab", "program": "dft", "known_error": "In our r²SCAN tests, work functions were 0.2 eV too low on average and up to 0.7 (37 faces of 16 crystals), and five elements' mean surface energies within 21% of measurement; compounds' are untested."}, "notes": ["The surface stress is rough: in our test on one face of a metal, it went from 0.8 to 1.9 N/m with the mesh and the thickness.", "The cut breaks 21.7 Y–Ru (2.93 to 3.22 Å), 17.4 Y–B (2.63 to 2.97 Å), 13.0 Y–Y (3.15 to 3.37 Å), 8.7 Ru–B (2.27 Å) and 4.3 Ru–Ru (3.07 Å) bonds per nm², for the two new faces together.", "The slab is bare and stoichiometric. A learned potential (PET-OMat) chose its cut and starting positions, from which r²SCAN relaxed it. A reconstruction may have been missed, and no other thickness was tried."], "values": {"surface_energy_J_per_m2": 1.78, "work_function_eV": 2.43, "tensile_surface_stress_averaged_over_directions_N_per_m": 2.4, "outer_atoms_move_out_from_slab_middle_A": {"Y": 0.0, "Ru": -0.29}}, "structure": {"cell": {"a": 5.9, "b": 5.308, "c": 6.353}, "sites": [["Y", "4c", 0.0106, 0.25, 0.1635], ["Ru", "4c", 0.1814, 0.25, 0.682], ["B", "8d", 0.1304, 0.5847, 0.4608]], "relaxed_in": "r²SCAN", "starting_structure": "a calculated one from the Materials Project", "slab": {"atoms": 48, "thickness_A": 13.0, "surface_cell": {"a": 5.31, "b": 8.67, "gamma": 90.0}}}, "ground_state": {"method": "r²SCAN", "program": "dft", "energy_above_hull_meV_per_atom": 2, "magnetic_order": "none"}, "run_times": {"this_property": ["The learned potential PET-OMat, first guess at the structure, which DFT may not use (16 atoms): 12 s on 4 vCPUs (AMD EPYC).", "The learned potential PET-OMat, screening and relaxations of candidate slabs, 3 runs (at most 112 atoms): from 42 s (1 face) to 3.0 min (14 faces) on 16 vCPUs (AMD EPYC), summing to 4.8 min.", "r²SCAN relaxation in a fixed cell, 4 runs (cell with vacuum): from 40 s (32 atoms, 42 k-points, 9 steps) to 63 s (32 atoms, 49 k-points, 7 steps) on 16 vCPUs (AMD EPYC), summing to 3.5 min.", "r²SCAN single point, 7 runs: from 17 s (16 atoms, 1,089 k-points) to 65 s (32 atoms, 110 k-points, cell with vacuum) on 16 vCPUs (AMD EPYC), summing to 4.0 min.", "Together these used 3.3 vCPU-hours.", "These runs were for 4 cuts of its faces together."]}}